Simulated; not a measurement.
{"formula": "Ba3Ca2Au3", "space_group": "Cmcm", "property": "orbital make-up of the electronic states", "method": {"name": "r²SCAN, with Löwdin's projections of the states", "program": "our DFT code", "known_error": "In our tests on 61 crystals, our DFT code and VASP agreed within 0.05 eV on a centre and 1 point on a share nine times in ten, but another choice of orbitals often changes a share by 10 to 60% of itself, and typically moves a centre by 0.1 eV, or by 0.3 for an early metal's d and 0.7 for a metal's p."}, "notes": ["Our DFT code projects the states on free atoms' orbitals, made orthogonal by Löwdin's method, and our own script averages over energy, so counts and shares are approximate.", "A shell's centre is the mean energy of the middle 80% of its filled states, over all its element's atoms, and its marks are the means around their 10% and 90% points. Its count includes its share of the bonds, so a formally empty shell has one too.", "Energies are from the Fermi level, and states are counted down to −12 eV, or −17 for Ba 5p. A shell may have gaps between its marks, so its centre is a mean and needn't be a level. Weight in a distant band can pull a mark far out, and the centre too.", "Densities of states are of both spins, and are converged to about 5%, except beside narrow peaks and in dips. Those at the Fermi level are averaged over about 0.1 eV, so beside a steep edge they take in its tail.", "The rest of the states lies in shells that aren't named, such as most elements' outer s, or in no orbital, as between the atoms. Most metals' empty p shells aren't projected on, so their neighbours' counts and shares take in part of that weight.", "The empty d shells of Ba and Ca are projected on for the shares, and not for the counts.", "The d shells of Ba and Ca are wide enough to take in part of the neighbours' states, so their weight at the Fermi level can be too high.", "These states are calculated without spin–orbit coupling, which would split Au 5d and Ba 5p."], "structure": {"cell": {"a": 4.648, "b": 14.589, "c": 16.5}, "sites": [["Ba", "4c", 0, 0.1632, 0.25], ["Ba", "8f", 0, 0.4479, 0.118], ["Ca", "8f", 0, 0.2701, 0.579], ["Au", "4c", 0, 0.8306, 0.25], ["Au", "8f", 0, 0.1043, 0.037]], "relaxed_in": "r²SCAN", "starting_structure": "a calculated one from the Alexandria database"}, "values": {"filled_shells": {"Ba 5p": {"electrons_per_atom": 6.0, "centre_eV": -14.47, "lower_mark_eV": -14.6, "upper_mark_eV": -14.3}, "Au 5d": {"electrons_per_atom": 9.9, "centre_eV": -4.74, "lower_mark_eV": -5.0, "upper_mark_eV": -4.5}}, "states_at_the_fermi_level_per_eV_per_atom": 0.83, "mean_states_per_eV_per_atom_in_ranges_from_the_fermi_level": {"−1.5 to 0 eV": 0.53, "−0.3 to 0 eV": 0.59, "0 to 0.3 eV": 0.95, "0 to 1.5 eV": 1.21}, "shares_at_the_fermi_level_percent": {"Ba 5d": 51, "Ca 3d": 14, "Au 5d": 2, "the rest": 33}, "states_at_the_fermi_level_per_eV_per_atom_of_its_element": {"Ba 5d": 1.13, "Ca 3d": 0.48, "Au 5d": 0.045}}, "ground_state": {"method": "r²SCAN", "program": "our DFT code", "energy_above_hull_meV_per_atom": 34, "magnetic_order": "none"}, "notes_on_the_results": {"notes": ["Within 1.5 eV of the Fermi level the density of states, per eV and atom and averaged over about 0.1 eV, is highest (1.63) at +0.70 eV. It stays above half of that from +0.08 to +1.33 eV. Within 1.5 eV of the Fermi level it is lowest (0.37) at −0.75 eV."]}, "run_times": {"this_property": ["Our DFT code, r²SCAN single point with density of states, 2 runs (16 atoms, 192 k-points, 900-point k-mesh for the density of states): 94 to 97 s each on 16 vCPUs (AMD EPYC).", "Of these, the runs added for the analysis of the shells (methods run: r²SCAN) used 25 vCPU-minutes.", "Of these, the runs added for the analysis of the Fermi level (methods run: r²SCAN) used 26 vCPU-minutes.", "A calculation may also rest on runs that weren't added for it."]}}